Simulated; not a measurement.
{"formula": "Cu2MgGeTe4", "space_group": "I-42m", "property": "Pockels effect", "method": {"name": "r²SCAN perturbation theory for χ⁽²⁾, the Raman tensors and the Born charges, and r²SCAN+rVV10 finite displacements for the vibrations at Γ, in a clamped cell at 0 K and at low optical frequency", "program": "The DFT code, with our own scripts for combining those by Veithen, Gonze and Ghosez's formula", "known_error": "The error of these figures isn't known, since our tests against measurement counted no such run."}, "notes": ["Copper's filled 3d levels lie too high in r²SCAN, which often makes the gap far too narrow, so the electrons' response may be several times too large.", "If spin–orbit coupling, which this response leaves out, makes the real gap narrower than r²SCAN's is without it, the electrons' response is probably larger, and if it closes or inverts the gap these values don't hold.", "The remaining notes are on the crystal's structure and ground state.", "The ground state's two gaps alone don't show whether spin–orbit coupling has inverted the bands.", "r²SCAN+rVV10 puts Cu's and Ag's filled d levels too high, so such a compound's gap is typically 0.6 to 1.1 eV too narrow, and can close.", "With spin–orbit coupling a gap in r²SCAN+rVV10 is usually too narrow, unless the bands are inverted, so it needn't be nearer the real one than the gap without."], "caution": "Some of these results are doubtful; see the notes after them.", "structure": {"cell": {"a": 6.142, "c": 11.887}, "sites": [["Cu", "4d", 0, 0.5, 0.25], ["Mg", "2a", 0, 0, 0], ["Ge", "2b", 0, 0, 0.5], ["Te", "8i", 0.2379, 0.2379, 0.3636]], "relaxed_in": "r²SCAN+rVV10", "starting_structure": "a calculated one from the Alexandria database"}, "values": {"largest_r_pm_per_V": null, "largest_n3r_pm_per_V": null, "largest_n3r_over_the_permittivity_along_the_field_pm_per_V": null}, "ground_state": {"method": "r²SCAN+rVV10", "program": "dft", "energy_above_hull_meV_per_atom": 31, "magnetic_order": "none"}, "notes_on_the_results": {"notes": ["This run failed a check, so its figures are only in these notes, as calculated, and aren't given as values. In r²SCAN+rVV10 the least direct gap is only 0.42 eV, under our limit of 0.7 eV, below which a response of third order depends strongly on the gap, and may not be converged.", "The electrons' response keeps r²SCAN's own gap, which is about 0.4 eV on its k-mesh, though a mesh can miss the band edges. The cell is clamped, as above its acoustic resonances, so the part that a piezoelectric strain adds is left out.", "r in pm/V, with its electrons' and its ions' parts in brackets, and x, y and z along a, b and c: r₆₃ = +19.0 (+19.7, −0.68), r₄₁ = +16.4 (+16.5, −0.15), and symmetry gives the rest.", "The largest coefficient for any polarisation of the light and direction of the field is 20.1 pm/V, for light polarised at θ = 60° from z and φ = 45° from x, and a field at θ = 44° from z and φ = 45° from x. The clamped permittivity along that field is 14.2.", "Of that coefficient, taken as positive, the electrons give +20.6 pm/V and the ions −0.46. The ions' largest parts come from the vibrations at 242 cm⁻¹ (−0.45 pm/V, with its kinetic energy 87% on Mg and 12% on Te), 176 cm⁻¹ (+0.36 pm/V, with 61% on Cu and 39% on Te) and 211 cm⁻¹ (−0.35 pm/V, with 69% on Ge and 30% on Te).", "The electrons' refractive index n at low frequency is 3.407 for light polarised across c and 3.725 along it. A field E changes the refractive index n by −n³rE/2.", "The product n³r reaches 862 pm/V, for light polarised at θ = 51° from z and φ = 45° from x, and a field at θ = 54° from z and φ = 45° from x. There n is 3.521 and r is 19.7 pm/V, of which the electrons give +20.1 pm/V and the ions −0.36. The ions' largest parts come from the vibrations at 242 cm⁻¹ (−0.59 pm/V, with its kinetic energy 87% on Mg and 12% on Te) and 176 cm⁻¹ (+0.47 pm/V, with 61% on Cu and 39% on Te).", "The ratio of n³r to the clamped permittivity along the field reaches 62.5 pm/V, for light polarised at θ = 48° from z and φ = 45° from x, and a field at θ = 62° from z and φ = 45° from x. There n is 3.537, the clamped permittivity is 13.7, and r is 19.3 pm/V, of which the electrons give +19.6 pm/V and the ions −0.31. The ions' largest parts come from the vibrations at 242 cm⁻¹ (−0.66 pm/V, with its kinetic energy 87% on Mg and 12% on Te) and 176 cm⁻¹ (+0.52 pm/V, with 61% on Cu and 39% on Te)."]}, "run_times": {"this_property": ["r²SCAN DFPT Raman tensors and χ⁽²⁾ with their ground state (8 atoms, 4×4×4 k-mesh, 9×9×9 k-mesh for the density and further k-points of its own for the field's response): 24 min on 16 vCPUs (AMD EPYC).", "r²SCAN+rVV10 finite-difference Γ-point phonons with their ground state (8 atoms, 200 k-points): 2.4 min on 16 vCPUs (AMD EPYC).", "r²SCAN DFPT permittivity and Born charges with their ground state (8 atoms, 200 k-points, further k-points of its own for the field's response): 4.5 min on 4 vCPUs (Intel Xeon).", "Together these used 7.3 vCPU-hours."]}}